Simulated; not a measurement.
{"formula": "Rb3CdCr2Cl9", "space_group": "P-3m1", "property": "band gap", "method": {"name": "HSE06, without phonons or spin–orbit coupling", "program": "dft", "known_error": "In our tests on 44 magnetic insulators of 3d metals, HSE06 missed the measured gap, mostly an edge of absorption, by 0.7 eV on average, and was usually too wide."}, "notes": ["The least direct gap is taken within one spin.", "HSE06's band edges were sought on its k-mesh, at points where the ground state's bands lie at or near their edges, and where its own levels pointed to a narrower gap. So a place that symmetry doesn't fix is usually taken from those bands, and is only rough.", "HSE06 can hold up moments and open a false gap in a compound that is really a metal, as many with one d electron or a mixed valence are.", "Coordinates of k are in the reciprocal axes of the conventional cell.", "The remaining notes are on the crystal's structure and ground state.", "r²SCAN+U+rVV10 can choose the wrong magnetic order, or give one to a crystal that really has none."], "caution": "Some of these results are doubtful; see the notes after them.", "values": {"band_gap_eV": 1.43, "gap_type": "indirect", "valence_top_at": "near k = (0.26, 0.22, 0)", "conduction_bottom_at": "M", "least_direct_gap_eV": 1.46, "least_direct_gap_at": "near k = (0.26, 0.22, 0)", "sizes_of_the_largest_moments_within_atomic_spheres_μB": {"Cr": 3.5}}, "structure": {"cell": {"a": 7.105, "c": 8.709}, "sites": [["Rb", "1a", 0, 0, 0], ["Rb", "2d", "1/3", "2/3", 0.335], ["Cd", "1b", 0, 0, 0.5], ["Cr", "2d", "1/3", "2/3", 0.8415], ["Cl", "3e", 0.5, 0, 0], ["Cl", "6i", 0.1708, 0.8292, 0.6744]], "relaxed_in": "r²SCAN+U+rVV10 (U = 1 eV on Cr)", "starting_structure": "a calculated one from the Alexandria database"}, "ground_state": {"method": "r²SCAN+U+rVV10", "program": "dft", "energy_above_hull_meV_per_atom": 18, "band_gap_eV": 0.0, "magnetic_order": "ferromagnetic"}, "notes_on_the_results": {"notes": ["Those differ slightly, which adds to the error of any difference between the runs, and can by itself fail a check.", "At their nearest, the two edges' k-points lie 0.28 Å⁻¹ apart.", "Both edges belong to the majority spin.", "HSE06's state is the lower of two that were found with the d or f orbitals filled differently, by 28 meV per atom.", "The structure was relaxed as a metal's, since r²SCAN+U+rVV10 leaves it no gap.", "The remaining notes are on the crystal's structure and ground state.", "The Cr ions lie on a symmetry axis and, by a rough count from the net moment, may have their d level partly filled, and no run started from a Jahn–Teller distortion that alternates from ion to ion. So r²SCAN+U+rVV10 could have missed a gap that needs such a distortion, or an order of the orbitals or charges.", "The ground state's Fermi level lies about 0.9 eV above a gap of about 0.8 eV, with 2 electrons between them for every 15 atoms, and about 1.1 eV below a gap of about 0.4 eV, with 2 holes between them for every 15 atoms.", "The crystal comes out as a metal with its U, which suits insulators: a U favours moments, and an order of charges or orbitals that would open a gap can be missed."]}, "run_times": {"this_property": ["HSE06 single point with band energies (15 atoms, 36 k-points, bands at 4 k-points, spin-polarised): 46 s on 16 vCPUs (AMD EPYC).", "HSE06 single point with band energies, 4 runs (15 atoms, 36 k-points, spin-polarised): from 1.8 min (bands at 4 k-points) to 3.0 min (bands at 19 k-points) on 32 vCPUs (Intel Xeon), summing to 10 min.", "PBEsol+U single point (15 atoms, 9 k-points, spin-polarised): 12 s on 4 vCPUs (Intel Xeon).", "PBEsol+U search for the lowest filling of the orbitals (15 atoms, 9 k-points, spin-polarised, light settings): 3.8 min on 4 vCPUs (Intel Xeon).", "PBEsol+U single point, 5 runs (15 atoms, 9 k-points, spin-polarised): 14 to 75 s each on 4 vCPUs (Intel Xeon), summing to 2.6 min.", "Together these used 6.0 vCPU-hours."]}}